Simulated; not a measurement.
{"formula": "KPu(AsO4)2", "space_group": "C2/m", "property": "band gap", "method": {"name": "HSE06, without phonons or spin–orbit coupling", "program": "dft", "known_error": "We have no test on such magnets, and in our tests on four magnetic dioxides of actinides HSE06 missed the measured gap by 0.3 eV on average."}, "notes": ["Spin–orbit coupling, which is left out, splits a partly filled f shell, and may change this gap markedly.", "Coordinates of k are in the reciprocal axes of the conventional cell.", "The remaining notes are on the crystal's structure and ground state.", "A partly filled 5f shell has several states in r²SCAN, and a calculation can end in one that is up to 0.1 eV per atom above the lowest, with another gap and another ranking of the magnetic orders. An order of the 5f electrons can distort a crystal far more here than it really does: in our tests it strained a cubic one by 3.5%.", "r²SCAN puts the filled 5f levels of plutonium too high and the empty ones too low, so the real gap may be much wider than r²SCAN's, as it was by 1.5 to 2 eV in our tests of three dioxides.", "r²SCAN can choose the wrong magnetic order, or give one to a crystal that really has none."], "caution": "The crystal's structure or ground state is in some doubt; see the notes after the results.", "structure": {"cell": {"a": 9.526, "b": 5.602, "c": 8.387, "beta": 92.07}, "sites": [["K", "2a", 0, 0, 0], ["Pu", "2c", 0, 0, 0.5], ["As", "4i", 0.3151, 0, 0.2731], ["O", "4i", 0.137, 0, 0.3008], ["O", "4i", 0.3505, 0, 0.0848], ["O", "8j", 0.1237, 0.258, 0.6221]], "relaxed_in": "r²SCAN", "starting_structure": "a calculated one from the Alexandria database"}, "values": {"band_gap_eV": 2.28, "gap_type": "direct", "valence_top_at": "zone-boundary point k = (0.5, 0.5, −0.5)", "conduction_bottom_at": "zone-boundary point k = (0.5, 0.5, −0.5)", "least_direct_gap_eV": 2.28, "band_gap_with_spin_orbit_eV": null}, "ground_state": {"method": "r²SCAN", "program": "dft", "energy_above_hull_meV_per_atom": 89, "band_gap_eV": 0.88, "band_gap_with_spin_orbit_eV": 0.81, "magnetic_order": "ferromagnetic", "kind_of_order_is_decided_in_this_method": false}, "notes_on_the_results": {"notes": ["Both edges belong to the majority spin.", "The conduction bands are as low at the zone-boundary point k = (0.5, 0.5, 0), to within 0.01 eV.", "HSE06 with spin–orbit coupling isn't set up here for magnets. The change that the coupling makes in r²SCAN would leave a gap of 2.21 eV, but what it does to this partly filled shell there needn't hold in HSE06.", "The remaining notes are on the crystal's structure and ground state.", "The crystal's relaxation began in space group P-3m1 with 12 atoms in the primitive cell, and didn't keep that symmetry.", "The ground state's moments on plutonium are the spins alone, without the orbital moments that spin–orbit coupling brings. The real moments on plutonium, and their order, may be quite different, or they may vanish.", "The magnetic order is undecided, since an order that lay near or below parallel spins in rougher runs has no final run on this structure.", "A run with spin–orbit coupling can settle in several states, so it was started both afresh and from the saved density of a run without the coupling. The start from the density gives the values with the coupling, since it ended 27 meV per Pu atom below the fresh start, which had a gap of 0.93 eV. These starts can't rule out a still lower state. Each run that read the density was on the DFT code, and its time includes a repeat of the run that saved it."]}, "run_times": {"this_property": ["HSE06 single point with band energies, 2 runs (12 atoms, 36 k-points, bands at 5 k-points, spin-polarised): 4.1 to 5.6 min each on 16 vCPUs (Intel Xeon).", "PBEsol+U single point, 2 runs (12 atoms, 18 k-points, spin-polarised): 13 to 14 s each on 4 vCPUs (Intel Xeon).", "PBEsol+U search for the lowest filling of the orbitals (12 atoms, 18 k-points, spin-polarised, light settings): 42 s on 4 vCPUs (Intel Xeon).", "Together these used 2.7 vCPU-hours."]}}